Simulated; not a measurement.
{"formula": "Ba2ZnAs2", "space_group": "Ibam", "property": "vacancy", "of": {"defect": "Zn vacancy", "charge": 0}, "method": {"name": "r²SCAN+rVV10 supercell, relaxed in a fixed cell", "program": "dft", "known_error": "In 25 pure metals the vacancy's energy was 0.3 eV from the measured one on average and up to 1.1 eV off, and five vacancies other than O's in compounds with a gap were 0.2 to 1.1 eV too low; no alloy or metallic compound was checked, and of magnetic compounds only two oxides, whose O vacancies were 0.3 and 0.9 eV too high."}, "notes": ["It is in a supercell of 60 atoms that repeats every 12.7 Å.", "In the compound the chemical potential of Zn is at most its element's, and wherever it is lower, the vacancy costs less by as much.", "Only the neutral defect was calculated, though in a crystal with a gap a charged one may cost less."], "caution": "The crystal's structure or ground state is in some doubt; see the notes after the results.", "structure": {"cell": {"a": 6.873, "b": 13.428, "c": 6.545}, "sites": [["Ba", "8j", 0.1959, 0.3609, 0], ["Zn", "4a", 0, 0, 0.25], ["As", "8j", 0.2012, 0.1074, 0]], "relaxed_in": "r²SCAN+rVV10", "starting_structure": "a measured one from the Crystallography Open Database"}, "values": {"formation_energy_with_its_atom_put_in_its_element_eV": 1.56, "the_same_with_no_atom_moved_eV": 2.26, "element_as": "hcp Zn (space group P6_3/mmc)", "change_of_net_moment_muB": 0.0}, "ground_state": {"method": "r²SCAN+rVV10", "program": "dft", "energy_above_hull_meV_per_atom": 0, "magnetic_order": "none"}, "notes_on_the_results": {"notes": ["Relaxing moves the nearest atoms: 4 As by 0.20 Å outwards.", "The crystal's gap in r²SCAN+rVV10 is 0.88 eV, and the vacancy leaves 2.0 empty states about 0.1 eV above the valence band.", "A learned potential (PET-OMat) gave DFT its first guess, and found no other low minimum by pushing the atoms around this vacancy. Three further starting structures for DFT had a new bond between two of the vacancy's anions. Those gave no clearly lower form.", "The remaining notes are on the crystal's structure and ground state.", "Learned potentials relaxed some other structures of this formula and put them higher, and DFT didn't calculate them, so one may still be lower.", "At its size, the gap in r²SCAN+rVV10 is typically 20 to 40% too narrow, by our tests, and can be under half the real one."]}, "run_times": {"this_property": ["The learned potential PET-OMat, relaxations of a supercell with a vacancy (59 atoms, 1 defect position): 21 s on 16 vCPUs (Intel Xeon).", "r²SCAN+rVV10 relaxation in a fixed cell, 5 runs (9 k-points): from 35 s (59 atoms, 4 steps) to 2.7 min (59 atoms, 9 steps) on 16 vCPUs, summing to 7.8 min.", "r²SCAN+rVV10 single point, 10 runs (59 atoms): from 30 s (9 k-points) to 95 s (9 k-points, spin-polarised) on 16 vCPUs (AMD EPYC), summing to 11 min.", "r²SCAN+rVV10 single point, 2 runs (10 atoms): 11 s (54 k-points) and 15 s (144 k-points) on 4 vCPUs (AMD EPYC).", "Together these used 5.1 vCPU-hours.", "Its runs, timed or not, include those on the perfect crystal, but not any shared ones behind its element's energy."]}}